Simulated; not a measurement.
{"material": "Pm-3m TmMg(100) on Pm-3m YPt₃(100)", "family": "joints between two conductors", "design": {"substrate": "YPt3", "film": "TmMg", "fit": 1}, "method": "One abrupt interface between two stoichiometric slabs in vacuum, at 0 K, with the film strained to the substrate. Indices are on the axes of each space group's standard setting. Each crystal was relaxed beforehand in r²SCAN+rVV10 in VASP. The learned potential PET-MAD ranked its faces and endings, and with D3 chose the arrangement, and but for magnetic metals and some other magnets set the film's thinning and inner displacements and each slab's far face, which DFT holds as they are. r²SCAN+rVV10 in our DFT code (PAW, 480 eV, dipole correction) relaxed up to 6 Å on each side of the interface, and the same atoms of each slab alone, for up to three pairs of endings. The values are those of the pair with the highest work of separation less the cost of its two cuts, which is the potential's less what the bare slabs gain in DFT.", "check_against_measurements": {"summary": "The works were compared with published values for 30 pairs. The 6 pairs of solid elements, whose values rest on estimated surface energies, were 0.27 J/m² off (root mean square), but the 24 of a metal on a carbide, nitride or boride, mostly measured as liquid drops and then raised by 28% (the median by which the solid metals' calculated surface energies exceed their liquids' measured surface tensions), were 1.3 J/m² too high on average, and their differences hardly beat predicting none (1.15 against 1.26 J/m²). The work functions of 41 faces, nearly all of elements, were 0.31 eV off, and 0.11 eV too low on average. Works between other compounds, and the distance, are unchecked. About a fifth of the library was added after this comparison: most of its magnets, ordered alloys and semimetals, every crystal of over 24 atoms, and those with Pr, Nd or a noble gas.", "properties": {"work of separation": {"bar": "missed, with an error in a change of 1.18 J/m², against a bar of 0.45 and 1.44 for predicting no change", "least_change_taken_as_resolved": "1.45 J/m²"}, "contact potential": {"bar": "missed, with an error in a change of 0.41 eV, against a bar of 0.30 and 0.82 for predicting no change", "least_change_taken_as_resolved": "0.45 eV"}}}, "known_limit": "Where our DFT code holds a lanthanide's 4f shell in the core, it uses pslibrary's PAW files with an added f projector. That projector was set by agreement with VASP, so a repeat in VASP isn't wholly independent.", "warnings": ["The 4f electrons of Tm are held in the core, as for a trivalent atom, by pslibrary's PAW files with an added f projector that was set by agreement with VASP.", "Nothing tests how far the two crystals would react in time, or whether this interface could be grown. Other faces, endings or oxygen contents can give very different values."], "caution": "Some of these results are doubtful; see the notes after them.", "substrate": {"formula": "YPt3", "space_group": "Pm-3m", "lattice_lengths_A": [4.088, 4.088, 4.088], "face": "(100)", "cells_in_the_ending": 1, "outer_planes_before_relaxing": "Pt₂, YPt at 2.0 Å", "on_the_relaxed_bare_face": "each element's outermost atom lies at a depth of 0.0 Å for Pt and 2.1 Å for Y", "bare_work_function_eV": 5.25}, "film": {"formula": "TmMg", "space_group": "Pm-3m", "lattice_lengths_A": [3.736, 3.736, 3.736], "face": "(100)", "cells_in_the_ending": 1, "outer_planes_before_relaxing": "Tm, Mg at 1.9 Å", "on_the_relaxed_bare_face": "each element's outermost atom lies at a depth of 0.0 Å for Tm and 1.8 Å for Mg", "note": "The lattice lengths are the unstrained crystal's, and the bare levels the strained film's.", "bare_work_function_eV": 3.13}, "fit": "5 cells of TmMg(100) on 4 of YPt₃(100), with [02-1] along [010], in 66.9 Å² and 88 atoms; the film is strained by −2.1% and −2.1% in the plane and +2.9% along its normal", "values": {"work_of_separation_J_per_m2": 5.44, "shortest_distance_across_A": 2.52, "contact_potential_eV": -2.12}, "standard_errors": {}, "definitions": {"work_of_separation_J_per_m2": "The energy to part the interface into two relaxed slabs, with the film still strained.", "shortest_distance_across_A": "The shortest distance between an atom of the substrate and one of the film.", "contact_potential_eV": "The film's work function less the substrate's, on the bare faces that join."}, "search": ["the learned potential PET-MAD, with D3's dispersion, relaxed 32 placings of 4 pairs of endings, and has a work of separation of 5.11 J/m² for this one", "YPt₃ ends, before relaxing and in one cell of its face, in Pt₂, YPt at 2.0 Å", "TmMg ends, before relaxing and in one cell of its face, in Tm, Mg at 1.9 Å", "the potential has no spin, and was given Y in place of Tm"], "other_endings": ["in the same DFT with TmMg ending in Mg, Tm at 1.9 Å, which ranks 1.28 J/m² behind: contact potential −1.77 eV and work of separation 4.22 J/m², with a bare work function of 3.48 eV for TmMg and Mg–Pt nearest across (its joined cell's furthest atom, of Mg, moved 3.64 Å; less sure, for a rearranged joined cell, a rearranged bare slab and a slab that may have changed form)"], "bonding": "shortest distance across 2.52 Å (Mg–Pt, the film's atom first); contacts within 1.17 times their covalent radii and 0.7 Å of both atoms' shortest: Mg–Pt 3.0 per nm² at 2.52–2.82 Å, Tm–Pt 35.9 per nm² at 2.64–3.34 Å", "structure": {"cell_A": [[8.176, 0.0, 0.0], [0.0, 8.176, 0.0], [0.0, 0.0, 40.32]], "symbols": "Y Pt Pt Pt Y Pt Pt Pt Y Pt Pt Pt Y Pt Pt Pt Y Pt Pt Pt Y Pt Pt Pt Y Pt Pt Pt Y Pt Pt Pt Y Pt Pt Pt Y Pt Pt Pt Y Pt Pt Pt Y Pt Pt Pt Mg Tm Mg Tm Mg Tm Mg Tm Mg Tm Mg Tm Mg Tm Mg Tm Mg Tm Mg Tm Mg Tm Mg Tm Mg Tm Mg Tm Mg Tm Mg Tm Mg Tm Mg Tm Mg Tm Mg Tm", "substrate_atoms": 48, "positions_from_the_learned_potential_A": [[8.18, 0.0, 6.92], [2.04, 2.05, 7.23], [0.0, 2.05, 9.11], [2.04, 0.0, 9.11], [8.18, 0.0, 11.17], [2.04, 2.05, 11.2], [0.01, 2.04, 13.2], [2.05, 0.01, 13.22], [0.02, 8.17, 15.23], [2.06, 2.07, 15.27], [0.06, 2.03, 17.29], [1.82, 8.1, 17.53], [8.18, 4.09, 6.92], [2.04, 6.13, 7.23], [0.0, 6.13, 9.11], [2.04, 4.09, 9.11], [8.18, 4.09, 11.17], [2.04, 6.13, 11.2], [8.17, 6.14, 13.22], [2.07, 4.1, 13.23], [0.01, 4.1, 15.2], [2.02, 6.15, 15.27], [2.02, 5.82, 19.33], [2.1, 4.13, 17.21], [4.09, 0.0, 6.92], [6.13, 2.05, 7.23], [4.09, 2.05, 9.11], [6.13, 0.0, 9.11], [4.09, 0.0, 11.17], [6.13, 2.05, 11.2], [4.09, 2.04, 13.21], [6.11, 8.16, 13.24], [4.0, 0.05, 15.3], [6.14, 2.01, 15.21], [4.08, 2.1, 17.82], [6.01, 0.06, 17.27], [4.09, 4.09, 6.92], [6.13, 6.13, 7.23], [4.09, 6.13, 9.11], [6.13, 4.09, 9.11], [4.09, 4.09, 11.17], [6.13, 6.13, 11.2], [4.09, 6.14, 13.24], [6.13, 4.1, 13.22], [4.16, 4.04, 15.28], [6.17, 6.15, 15.3], [4.1, 6.14, 17.26], [6.3, 3.9, 17.36], [7.6, 3.63, 33.4], [0.24, 6.08, 31.35], [7.6, 3.63, 29.34], [0.23, 6.08, 27.37], [7.59, 3.63, 25.45], [0.22, 6.11, 23.65], [7.64, 4.18, 21.24], [7.72, 6.17, 18.07], [1.05, 0.36, 33.4], [1.87, 2.81, 31.35], [1.05, 0.36, 29.34], [1.87, 2.81, 27.37], [1.05, 0.36, 25.45], [1.76, 2.68, 23.39], [0.98, 7.89, 21.02], [1.75, 2.58, 19.43], [4.33, 1.99, 33.4], [5.14, 4.44, 31.35], [4.32, 1.99, 29.34], [5.14, 4.44, 27.37], [4.32, 1.99, 25.45], [5.17, 4.46, 23.45], [4.24, 2.07, 21.6], [4.59, 4.45, 19.38], [5.96, 6.9, 33.4], [6.78, 1.17, 31.35], [5.96, 6.9, 29.34], [6.78, 1.17, 27.37], [5.96, 6.9, 25.45], [6.86, 1.22, 23.25], [6.12, 6.87, 21.44], [6.62, 1.61, 19.44], [2.69, 5.26, 33.4], [3.51, 7.71, 31.35], [2.69, 5.26, 29.34], [3.5, 7.72, 27.37], [2.69, 5.26, 25.45], [3.54, 7.73, 23.43], [2.58, 5.19, 21.71], [3.88, 7.92, 19.36]], "relaxed_positions_A": [[8.18, 0.0, 6.92], [2.04, 2.05, 7.23], [0.0, 2.05, 9.11], [2.04, 0.0, 9.11], [8.18, 0.0, 11.17], [2.04, 2.05, 11.2], [0.0, 2.04, 13.21], [2.05, 0.01, 13.23], [0.02, 8.18, 15.22], [2.07, 2.05, 15.28], [0.07, 2.04, 17.32], [1.83, 8.13, 17.49], [8.18, 4.09, 6.92], [2.04, 6.13, 7.23], [0.0, 6.13, 9.11], [2.04, 4.09, 9.11], [8.18, 4.09, 11.17], [2.04, 6.13, 11.2], [8.18, 6.14, 13.23], [2.07, 4.09, 13.22], [0.02, 4.08, 15.2], [2.02, 6.15, 15.26], [1.98, 5.82, 19.3], [2.1, 4.12, 17.2], [4.09, 0.0, 6.92], [6.13, 2.05, 7.23], [4.09, 2.05, 9.11], [6.13, 0.0, 9.11], [4.09, 0.0, 11.17], [6.13, 2.05, 11.2], [4.09, 2.04, 13.23], [6.11, 8.16, 13.24], [4.02, 0.05, 15.31], [6.14, 2.02, 15.24], [4.08, 2.11, 17.9], [6.03, 0.03, 17.3], [4.09, 4.09, 6.92], [6.13, 6.13, 7.23], [4.09, 6.13, 9.11], [6.13, 4.09, 9.11], [4.09, 4.09, 11.17], [6.13, 6.13, 11.2], [4.09, 6.14, 13.24], [6.14, 4.09, 13.22], [4.16, 4.04, 15.27], [6.18, 6.14, 15.29], [4.11, 6.14, 17.27], [6.29, 3.95, 17.36], [7.61, 3.64, 33.18], [0.25, 6.09, 31.13], [7.61, 3.64, 29.12], [0.25, 6.1, 27.15], [7.61, 3.64, 25.23], [0.22, 6.14, 23.55], [7.65, 4.21, 21.13], [7.75, 6.17, 17.98], [1.07, 0.37, 33.18], [1.88, 2.82, 31.13], [1.07, 0.37, 29.12], [1.88, 2.82, 27.15], [1.07, 0.37, 25.23], [1.79, 2.69, 23.31], [0.98, 7.91, 20.9], [1.75, 2.6, 19.36], [4.34, 2.01, 33.18], [5.15, 4.46, 31.13], [4.34, 2.01, 29.12], [5.15, 4.46, 27.15], [4.34, 2.01, 25.23], [5.2, 4.46, 23.36], [4.24, 2.08, 21.49], [4.55, 4.47, 19.29], [5.97, 6.91, 33.18], [6.79, 1.19, 31.13], [5.97, 6.91, 29.12], [6.79, 1.19, 27.15], [5.97, 6.91, 25.23], [6.85, 1.26, 23.15], [6.09, 6.91, 21.37], [6.57, 1.67, 19.33], [2.7, 5.28, 33.18], [3.52, 7.73, 31.13], [2.7, 5.28, 29.12], [3.52, 7.73, 27.15], [2.7, 5.28, 25.23], [3.55, 7.76, 23.33], [2.61, 5.19, 21.66], [3.84, 7.92, 19.27]], "largest_force_eV_per_A": 0.022}, "notes_on_the_results": {"warnings": ["The joined cell has rearranged, moving an atom of Pt in YPt₃ by 2.8 Å and an atom of Tm in TmMg by 1.6 Å, and another search could end elsewhere.", "The crystals have begun to react or mix, and the values include that. These atoms have lost at least half of their shortest bonds to their own crystal, and are bonded to the other: 1 Pt of YPt₃ (from Pt to Mg).", "Alone, the slab of YPt₃ has rearranged, moving an atom of Pt by 2.4 Å. Its bare levels are that slab's, and the work is measured against it."]}, "run_times": ["structure search with the learned potential PET-MAD and D3 (88 atoms): 223 s on 16 vCPUs (AMD EPYC).", "r²SCAN+rVV10 relaxation of a slab in our DFT code, 5 runs (40 to 88 atoms): 36 to 237 s each on 16 vCPUs (AMD EPYC, Intel Xeon).", "r²SCAN+rVV10 single point of a slab in our DFT code, 5 runs (40 to 88 atoms): 23 to 239 s each on 16 vCPUs (AMD EPYC, Intel Xeon)."]}